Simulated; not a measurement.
{"property": "adsorption energy beyond DFT", "adsorbate": "H2O", "adsorbate_name": "water", "adsorbate_formula": "H2O", "surface": "bare Ir(111)", "series": ["Adsorption of the hydrides of C, N, O and F on bare Ir(111), changing the element", "Adsorption of the hydrides of group 16 on bare Ir(111), changing the element", "Adsorption of water and the alcohols, ROH, on bare Ir(111), changing the group R", "Adsorption of OHx on bare Ir(111), changing the number of H", "Adsorption of oxidants on bare Ir(111), changing the oxidant", "Adsorption of H2O on the close-packed faces of bare metals, changing the metal"], "definition": "The energy of the slab with one adsorbate, less those of the relaxed clean slab and the free adsorbate, so that a negative one means binding. It has no zero-point, thermal or spin–orbit term.", "slab": "The slab was cut from the bulk crystal, with 4 atomic layers. The lowest 2 are held at the bulk's places. Its cell has 64 Ir, and one adsorbate on one side, which is 0.98 per nm².", "structures": "A value beyond DFT is from single points on r²SCAN+rVV10's lattice and structures, and not at its own minimum. The structure with the adsorbate is the lowest found in which it stays whole, from poses that learned potentials proposed. Its O is bonded to 1 Ir of the surface.", "methods": {"RPA": "Exact exchange and the RPA's correlation on PBEsol's orbitals, with PAW, cutoffs of 570 eV for the orbitals and 200 eV for the response, and the DFT code's own corrections for that cutoff and for the mesh. It takes the whole slab, without spin, in a cell 22 Å high, with a shifted 2×2 mesh, and the free adsorbate in a box. The slab has Fermi–Dirac smearing of 0.1 eV.", "the functionals": "Plane-wave PAW DFT, with a dipole correction and Gaussian smearing of 0.2 eV, extrapolated to none. r²SCAN+rVV10 relaxed the slabs at a cutoff of 570 eV with a shifted 2×2 mesh, and their energies are single points with a shifted 3×3 mesh. rev-vdW-DF2, vdW-DF2 and RPBE each relaxed the lowest structure and its references again, with no search of its own (so a looser form may be lower in it) and with the slab scaled to its own lattice, at 510 eV (570 for vdW-DF2). The free adsorbate is in a box, at Γ with 0.01 eV of smearing. The DFT code's cutoffs are the middle of a smooth edge, and its single points have its search for lower electronic states. The slab's runs have no spin."}, "known_errors": {"beyond DFT": "Against 16 measured energies of NH₃ and small organic molecules on Cu, Ag, Au and Pt, RPA erred by 0.12 eV (18%) on average, and missed our marks for changes between like cases; r²SCAN+rVV10 erred by 0.22 eV (31%) in the same cases. In tests of convergence alone, a finer mesh or a higher response cutoff moved the RPA by 0.01 eV (1%) on average.", "the functionals": "Against 16 measured energies of NH₃ and small organic molecules on Cu, Ag, Au and Pt, r²SCAN+rVV10 failed our check. It missed them by 0.22 eV on average (31% of their mean), always binding too strongly, and changes between like cases by 0.22 eV (42%). The other methods' errors in the energies were 11% in rev-vdW-DF2, 34% in vdW-DF2 and 55% in RPBE (4 cases). Against the RPA on its own structures, on Cu, Ru, Mo and TiN, r²SCAN+rVV10 bound molecules more strongly by 0.42 eV on average (44%, in 38 cases), and atoms and radicals by 0.45 eV (12%, in 17). rev-vdW-DF2 did so by 21% and 13%. In 70 random cases, two searches that were at least as thorough as this one differed by over 0.05 eV in five (by up to 1.2 eV, or about 50%), and in a sixth only one of them found a minimum with the molecule whole. So a lower structure is missed in a few per cent or more. In 25 cases, 1.3 to 2 times the area moved the energy by 0.02 eV on average (1%), and 0.19 at most. On ten metallic faces two more held layers moved CO's and O's energies by 0.06 eV on average (2%), and by 0.13 at most. "}, "adsorption_energy_eV": {"RPA": -0.37, "r²SCAN+rVV10": -0.65, "rev-vdW-DF2": -0.5, "vdW-DF2": -0.33, "RPBE": -0.1}, "agreement": "All the methods agree on the sign.", "structure": {"about": "In Å, from the slab's nearest atom, with z along the outward normal.", "cell_ang": [[10.844, 0.0, 0.0], [-5.422, 9.391, 0.0], [0.0, 0.0, 24.0]], "adsorbate": ["O 0.00 0.05 2.26", "H 0.80 0.55 2.46", "H -0.74 0.64 2.46"], "nearest_atoms_of_the_slab": ["Ir 0.00 0.00 0.00", "Ir -1.36 2.37 -0.04", "Ir 1.36 2.37 -0.05", "Ir 2.73 0.01 -0.04", "Ir -2.73 0.00 -0.04", "Ir -1.37 -2.35 -0.05", "Ir 1.36 -2.36 -0.05", "Ir 4.06 2.36 -0.04", "Ir -4.07 2.36 -0.04", "Ir 1.35 0.79 -2.20"]}, "run_times": ["the RPA on PBEsol's orbitals, in the DFT code, 2 runs (64 to 67 atoms): 168 to 178 s each on one H200.", "the RPA on PBEsol's orbitals, for the free adsorbate, in the DFT code (3 atoms): 14 s on one H200."]}